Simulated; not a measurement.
{"formula": "Ba4TeS3", "space_group": "Cmmm", "property": "dielectric response", "method": {"name": "r²SCAN perturbation theory for the field, and r²SCAN+rVV10 finite displacements for the vibrations, at 0 K", "program": "dft", "known_error": "In our tests against measurements, in r²SCAN, electronic permittivities of main-group and closed-shell compounds were typically 4% too high (65 crystals), and static ones under 20 were 4% off (85, mostly measured at room temperature)."}, "notes": ["The indices and the reflectance, at normal incidence, hold well below the gap and above the vibrations, and the polarisability is by Clausius and Mossotti's relation. A single permittivity is a mean over directions, and the single index and the reflectance follow from the mean electronic permittivity. The principal indices are listed lowest first, and the birefringence is their spread.", "Tensors have x along a and y in the plane of a and b, and a Born tensor is that of the atom at its site's listed position, with a row for each direction of the field. An element's sites are numbered in the structure's order.", "The listed frequencies are harmonic, at Γ and transverse, with each degenerate set given once. Stability away from Γ wasn't calculated.", "The values leave out spin–orbit coupling.", "The remaining notes are on the crystal's structure and ground state.", "The gap in r²SCAN+rVV10 is typically 20 to 30% too narrow, by our tests.", "With spin–orbit coupling a gap in r²SCAN+rVV10 is usually too narrow, so it needn't be nearer the real one than the gap without."], "values": {"static_permittivity": 13.6, "electronic_permittivity": 4.71, "ionic_permittivity": 8.93, "refractive_index": 2.17, "principal_refractive_indices": [2.167, 2.17, 2.177], "birefringence": 0.009, "reflectance_below_the_gap": 0.136, "electronic_polarisability_Å3_per_formula_unit": 37.2, "static_permittivity_tensor": [[13.5, 0, 0], [0, 13.9, 0], [0, 0, 13.5]], "electronic_permittivity_tensor": [[4.71, 0, 0], [0, 4.7, 0], [0, 0, 4.74]], "born_charges_e": [{"site": "Ba1", "mean": 2.56, "tensor": [[2.58, 0, 0], [0, 2.49, 0], [0, 0, 2.59]]}, {"site": "Ba2", "mean": 2.56, "tensor": [[2.54, 0, 0], [0, 2.62, 0], [0, 0, 2.52]]}, {"site": "Te", "mean": -2.32, "tensor": [[-2.35, 0, 0], [0, -2.25, 0], [0, 0, -2.36]]}, {"site": "S1", "mean": -2.69, "tensor": [[-2.72, 0, 0], [0, -2.63, 0], [0, 0, -2.71]]}, {"site": "S2", "mean": -2.61, "tensor": [[-2.59, 0.04, 0], [0.03, -2.67, 0], [0, 0, -2.58]]}], "infrared_active_frequencies_cm-1": [54, 55, 81, 110, 120, 123, 130, 130, 141, 156, 169, 175, 199, 208], "permittivity_that_each_adds": [0.22, 0.24, 0.89, 0.33, 0.38, 0.04, 1.93, 1.86, 1.95, 0.2, 0.13, 0.48, 0.21, 0.06], "other_optical_frequencies_cm-1": [55, 60, 87, 91, 120, 138, 147], "highest_polar_longitudinal_frequency_cm-1": 238}, "structure": {"cell": {"a": 9.276, "b": 13.112, "c": 4.629}, "sites": [["Ba", "4g", 0.2345, 0, 0], ["Ba", "4j", 0, 0.2426, 0.5], ["Te", "2c", 0.5, 0, 0.5], ["S", "2d", 0, 0, 0.5], ["S", "4e", 0.25, 0.25, 0]], "relaxed_in": "r²SCAN+rVV10", "starting_structure": "a calculated one from the Alexandria database"}, "ground_state": {"method": "r²SCAN+rVV10", "program": "dft", "energy_above_hull_meV_per_atom": 41, "magnetic_order": "none"}, "notes_on_the_results": {"notes": ["Of the 8.93 that the ions add to the mean permittivity, 1.95 comes from the vibration at 141 cm⁻¹ (kinetic energy 86% S and 14% Ba), 1.93 from that at 130 cm⁻¹ (87% S and 12% Ba) and 1.86 from that at 130 cm⁻¹ (87% S and 12% Ba). The lowest vibration that adds 0.1 or more is at 54 cm⁻¹ (74% Ba and 20% Te), and adds 0.22. The polar vibrations' mean frequency, weighted by what each adds and taken over inverse squares, is 112 cm⁻¹.", "The lowest optical vibration's kinetic energy is 74% Ba and 20% Te, and the highest one's 99% S.", "The structure's symmetry forbids piezoelectricity."]}, "run_times": {"this_property": ["r²SCAN+rVV10 finite-difference Γ-point phonons with their ground state (8 atoms, 54 k-points): 40 s on 16 vCPUs (Intel Xeon).", "r²SCAN DFPT permittivity and Born charges with their ground state (8 atoms, 54 k-points, further k-points of its own for the field's response): 19 s on 16 vCPUs (AMD EPYC).", "Together these used 16 vCPU-minutes."]}}